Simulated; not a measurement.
{"property": "XPS core-level shifts at a defect", "host": "zinc-blende InP", "formula": "InP", "space_group": "F-43m", "defect": "Be on a site of In next to Si on a site of In", "symbol": "Be_In–Si_In(0)", "charge": 0, "series": ["Core-level shifts of Be in zinc-blende InP", "Core-level shifts of Si in zinc-blende InP", "Core-level shifts of the host's atoms around a guest on a site of In next to Si on a site of In in zinc-blende InP"], "method": "Every value is calculated by DFT, and not measured, in the plane-wave PAW program VASP 6.6.1. The cell has 216 sites, on a lattice from r²SCAN in our DFT code, with one mean-value k-point, a cutoff of 320 eV and the PAW files Be_GW, In, P_GW and Si_GW. The start is the lowest state of this charge in an earlier search of many sites, shapes and spins, in r²SCAN and HSE06. Its relaxation is in the meta-GGA r²SCAN, as a closed shell. That state's bonds, charges and core levels are used to choose at most three atoms, within 5.5 Å of the defect. On that structure, r²SCAN, the screened hybrid HSE06 and the GGA PBEsol give each one's binding energy as the difference of two total energies (ΔSCF), without and with a whole core hole. Its electron leaves the cell, the valence electrons relax, and the atoms and the other core electrons are held. The hole has no spin, and there is no spin–orbit coupling. Such an energy holds a constant of the PAW file, so only its shift is given, from a reference in the same supercell. Our own code aligns each cell with the perfect one by its far atoms' core levels, and takes out the potential of a charged defect's images, as Kumagai and Oba's point charges (Phys. Rev. B 89, 195205) in the crystal's calculated static permittivity. Bader charges are from critic2, with the smooth valence density summed in the whole density's basins, so they can differ from all-electron ones. The warm-ups start from neutral atoms' density, which in a charged cell draws a harmless warning from VASP's mixer (BRMIX).", "definitions": "A positive shift is to a higher binding energy. It's that between two peaks of one sample, with one Fermi level, in the limit of few defects. A defect that moves the Fermi level also moves all the peaks together, which isn't counted. A charged defect's own potential is counted, with no screening by free carriers or by a nearby defect of the other sign. The initial-state part is from the Kohn–Sham core level in the ground state, and the screening part is the rest, which is negative where the electrons screen the hole better than at the reference. The final state is the one that an SCF with a closed shell reached, and there are no satellites, widths or intensities. Few atoms lie beside a dilute defect, so a shift doesn't show that its peak could be seen. A small v is a vacancy.", "lab_check": "This method missed its lab check, whose mark was a mean miss of 25%. On 36 shifts of a host's atom with one or two known bonds changed, r²SCAN's mean miss was 0.63 eV, or 56% of the measured shifts' mean size (59% in HSE06 and 52% in PBEsol). Of the 34 that were measured at 0.3 eV or more, it gave 33 the right sign and 1 almost no shift, but it gave the smaller shift of Si–H in silicon the wrong sign. All are lines of O, C, Si, Ge or As, so no metal's line was checked, and none was measured at a lone defect in a bulk crystal. They are of the same bond at a surface, at an interface or in a film, where its strain, screening and charge differ. Our shift was too large in 13 of the 14 where our defect was charged (mostly O–H), and too small in 15 of the 22 where it was neutral. On 6 shifts between two forms of a guest, mostly in heavily doped or implanted samples, r²SCAN's mean miss was 2.55 eV (89%), with every sign right. Most of that miss is from two shifts in SiO₂ between forms of opposite charge, which it made about 2.5 times too large.", "known_error": "In our tests in r²SCAN, a cell about twice as large moved 35 shifts at 16 charged defects by a mean 0.02 eV (1.5% of their mean size) and at most 0.08, and 12 shifts at 6 neutral ones by a mean 0.04 eV (6%) and at most 0.15, at a deep defect in silicon. A cutoff of 600 eV with harder PAW files for the light elements moved 20 shifts by a mean 0.01 eV (0.7%). Like atoms' core levels in the perfect cells differ by up to 0.04 eV, and mostly by under 0.01, so a shift of under 0.1 eV means little. Searching 61 defects again, with three times the random moves, found a lower state at 7 of their 183 stable charges (4%).", "notes": ["With one k-point, atoms that should be alike beside a deep defect in silicon can differ in their places and shifts, and the most shifted of them is the one given. This host's narrow gap probably gives it the same error.", "For Be 1s, r²SCAN's initial-state shifts are rough, and so are its screening parts. The whole shifts aren't affected.", "In our tests on a few gas molecules, the frozen core of this PAW file for Si made Si 2p shifts about 10% larger than all-electron ΔSCF's in PySCF with bonds to F or Cl, and about 20% with bonds to O.", "In our tests on a few gas molecules, the frozen core of this PAW file for P made P 2p shifts about 8% larger than all-electron ΔSCF's in PySCF."], "lines": [{"line": "Be 1s", "atom": "Be1", "which": "the defect's own Be", "neighbours_in_r²SCAN": "4 P at 2.22 to 2.37 Å", "against": "the line of Be_In(-1) in the same crystal", "shift_eV": {"r²SCAN": 0.42, "HSE06": 0.44, "PBEsol": 0.4}, "agreement_between_methods": "The three methods agree on the sign. They span 0.04 eV, or 10% of their mean size.", "alignment_and_images_included_in_r²SCAN_eV": 0.16, "reference_sites_in_r²SCAN": [{"neighbours": "4 P at 2.24 Å", "Bader_charge_e": 1.57}]}, {"line": "Si 2p", "atom": "Si2", "which": "the defect's own Si", "neighbours_in_r²SCAN": "4 P at 2.30 to 2.31 Å", "against": "the line of Si_In(+1) in the same crystal", "shift_eV": {"r²SCAN": -0.27, "HSE06": -0.28, "PBEsol": -0.26}, "agreement_between_methods": "The three methods agree on the sign. They span 0.02 eV, or 7% of their mean size.", "parts_in_r²SCAN_eV": {"initial_state": -0.27, "screening": 0.0}, "alignment_and_images_included_in_r²SCAN_eV": -0.21, "reference_sites_in_r²SCAN": [{"neighbours": "4 P at 2.30 Å", "Bader_charge_e": 1.84}]}, {"line": "P 2p", "atom": "P8", "which": "the P whose bonds the defect changes most, or one of several such, which is on or near a site of its own, 2.3 Å from the nearest part of the defect", "neighbours_in_r²SCAN": "1 Si at 2.31 Å, 1 Be at 2.37 Å and 2 In at 2.62 Å", "against": "the line of P in the perfect crystal", "shift_eV": {"r²SCAN": 0.34, "HSE06": 0.34, "PBEsol": 0.31}, "agreement_between_methods": "The three methods agree on the sign. They span 0.03 eV, or 9% of their mean size.", "parts_in_r²SCAN_eV": {"initial_state": 0.27, "screening": 0.07}, "alignment_and_images_included_in_r²SCAN_eV": -0.05, "reference_sites_in_r²SCAN": [{"neighbours": "4 In at 2.56 Å", "Bader_charge_e": -0.82}]}], "structure_in_r²SCAN": {"shape": "One Be lies on a 4-fold site of In, with 4 P at 2.22 to 2.37 Å. One Si lies on a 4-fold site of In, with 4 P at 2.30 to 2.31 Å. Those two atoms are 4.03 Å apart.", "largest_force_eV_per_Å": 0.03, "triplet_above_the_closed_shell_at_this_structure_and_k_point_eV": 1.67, "nearest_and_most_shifted_atoms": {"columns": "atom, x, y and z (Å from the defect's middle), and initial-state shift (eV; Be 1s, In 3d, P 2p and Si 2p) from its own site in the perfect crystal, or for one of the defect's own atoms from its reference. The initial-state shifts of In are rough here, with the d shell frozen, which has moved them by up to 0.6 eV, or more than their size", "rows": ["Be1 -1.425 0.031 1.426 +0.39", "Si2 1.425 -0.031 -1.426 -0.27", "P3 -0.173 1.277 2.765 -0.21", "P4 -2.766 1.274 0.171 -0.21", "P5 -2.718 -1.307 2.712 -0.19", "P6 0.153 1.304 -2.795 +0.39", "P7 2.794 1.305 -0.154 +0.40", "P8 0.011 -1.182 -0.015 +0.27", "P9 2.773 -1.343 -2.776 +0.47", "In10 1.372 2.820 1.455 +0.09", "In11 -1.459 2.818 -1.375 +0.09", "In12 1.443 -2.861 1.393 +0.10", "In13 -1.396 -2.861 -1.446 +0.10", "In14 -1.447 2.856 4.340 -0.08", "In15 -4.342 2.855 1.443 -0.08", "In16 1.399 0.010 4.344 -0.06", "In17 4.377 -0.002 -4.381 +0.23"]}, "references": {"Be_In(-1)": "One Be lies on a 4-fold site of In, with 4 P at 2.24 Å.", "Si_In(+1)": "One Si lies on a 4-fold site of In, with 4 P at 2.30 Å."}, "primitive_cell_Å": ["2.9534 -2.9534 0.0000", "-2.9534 0.0000 -2.9533", "2.9534 2.9534 0.0000"], "supercell_matrix": [[-3, -6, -3], [-3, 0, 3], [-3, 0, -3]], "nearest_image_Å": 17.7}, "run_times": ["r²SCAN relaxation in VASP, with core levels and a triplet's single point, 3 runs (216 atoms): 985 to 1,553 s each on 16 vCPUs (AMD EPYC).", "r²SCAN relaxation of the perfect cell in VASP, with core levels (216 atoms): 286 s on 16 vCPUs (Intel Xeon).", "r²SCAN single point in VASP, and its Bader charges in critic2, 4 runs (216 atoms): 279 to 502 s each on 16 vCPUs (AMD EPYC, Intel Xeon).", "r²SCAN single points without a core hole and with each, in VASP, from a semilocal warm-up, 4 runs (216 atoms): 690 to 1,530 s each on 16 vCPUs (AMD EPYC, Intel Xeon).", "HSE06 single point without a core hole, in VASP, from a semilocal warm-up, 4 runs (216 atoms): 1,470 to 2,430 s each on 16 vCPUs (AMD EPYC, Intel Xeon).", "HSE06 single point with a core hole, in VASP, from a semilocal warm-up, 6 runs (216 atoms): 1,321 to 2,738 s each on 16 vCPUs (AMD EPYC, Intel Xeon).", "PBEsol single points without a core hole and with each, in VASP, from a semilocal warm-up, 4 runs (216 atoms): 291 to 932 s each on 16 vCPUs (AMD EPYC).", "PBEsol single point without a core hole, in VASP, from a semilocal warm-up (216 atoms): 126 s on 16 vCPUs (Intel Xeon)."]}